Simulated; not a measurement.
{"formula": "Pd5Au2Ga", "space_group": "I4/mmm", "property": "orbital make-up of the electronic states", "method": {"name": "r²SCAN, with Löwdin's projections of the states", "program": "our DFT code", "known_error": "In our tests on 61 crystals, our DFT code and VASP agreed within 0.05 eV on a centre and 1 point on a share nine times in ten, but another choice of orbitals often changes a share by 10 to 60% of itself, and typically moves a centre by 0.1 eV, or by 0.3 for an early metal's d and 0.7 for a metal's p."}, "notes": ["Our DFT code projects the states on free atoms' orbitals, made orthogonal by Löwdin's method, and our own script averages over energy, so counts and shares are approximate.", "A shell's centre is the mean energy of the middle 80% of its filled states, over all its element's atoms, and its marks are the means around their 10% and 90% points. Its count includes its share of the bonds, so a formally empty shell has one too.", "Energies are from the Fermi level, and states are counted down to −12 eV, or −17 for Ga 4s and Ga 4p. A shell may have gaps between its marks, so its centre is a mean and needn't be a level. Weight in a distant band can pull a mark far out, and the centre too.", "Densities of states are of both spins, and are converged to about 5%, except beside narrow peaks and in dips. Those at the Fermi level are averaged over about 0.1 eV, so beside a steep edge they take in its tail.", "The rest of the states lies in shells that aren't named, such as most elements' outer s, or in no orbital, as between the atoms. Most metals' empty p shells aren't projected on, so their neighbours' counts and shares take in part of that weight.", "These states are calculated without spin–orbit coupling, which would split Au 5d."], "caution": "The crystal's structure or ground state is in some doubt; see the notes after the results.", "structure": {"cell": {"a": 4.028, "c": 15.187}, "sites": [["Pd", "2a", 0, 0, 0], ["Pd", "8g", 0, 0.5, 0.1173], ["Au", "4e", 0, 0, 0.2498], ["Ga", "2b", 0, 0, 0.5]], "relaxed_in": "r²SCAN", "starting_structure": "a calculated one from the Alexandria database"}, "values": {"filled_shells": {"Pd 4d": {"electrons_per_atom": 9.3, "centre_eV": -2.47, "lower_mark_eV": -4.7, "upper_mark_eV": -0.7}, "Au 5d": {"electrons_per_atom": 9.7, "centre_eV": -4.02, "lower_mark_eV": -5.7, "upper_mark_eV": -1.5}, "Ga 4s": {"electrons_per_atom": 1.2, "centre_eV": -6.72, "lower_mark_eV": -8.3, "upper_mark_eV": -1.1}, "Ga 4p": {"electrons_per_atom": 2.0, "centre_eV": -3.83, "lower_mark_eV": -5.7, "upper_mark_eV": -1.3}}, "states_at_the_fermi_level_per_eV_per_atom": 0.75, "mean_states_per_eV_per_atom_in_ranges_from_the_fermi_level": {"−1.5 to 0 eV": 1.46, "−0.3 to 0 eV": 0.93, "0 to 0.3 eV": 0.37, "0 to 1.5 eV": 0.29}, "shares_at_the_fermi_level_percent": {"Pd 4d": 77, "Au 5d": 8, "Ga 4p": 2, "Ga 4s": 2, "the rest": 11}, "states_at_the_fermi_level_per_eV_per_atom_of_its_element": {"Pd 4d": 0.92, "Au 5d": 0.23, "Ga 4s": 0.13, "Ga 4p": 0.13}}, "ground_state": {"method": "r²SCAN", "program": "our DFT code", "energy_above_hull_meV_per_atom": 16, "magnetic_order": "ferromagnetic", "kind_of_order_is_decided_in_this_method": false}, "notes_on_the_results": {"notes": ["Within 1.5 eV of the Fermi level the density of states, per eV and atom and averaged over about 0.1 eV, is highest (2.26) at the lower end of that range. Within 1.5 eV of the Fermi level it is lowest (0.17) at +0.40 eV.", "The remaining notes are on the crystal's structure and ground state.", "The magnetic order is undecided, since the lowest states are too close to rank with confidence. DFT often gives a metal weak moments that the real one lacks, so this one's may not be real.", "The moments vanish in a run with spin–orbit coupling, so the magnetic order that is given may exist only without it."]}, "run_times": {"this_property": ["Our DFT code, r²SCAN single point with density of states, 2 runs (8 atoms, 17×17×17 k-mesh for the density of states, spin-polarised): 56 s (9×9×9 k-mesh) and 1.8 min (14×14×14 k-mesh) on 16 vCPUs (AMD EPYC)."]}}